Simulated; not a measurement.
{"formula": "BiSn4Te3", "space_group": "I4/mmm", "property": "Bader charges", "method": {"name": "r²SCAN+rVV10, with Bader's analysis of the density", "program": "our DFT code", "known_error": "In our tests on over 100 crystals, our DFT code's and VASP's mean charges of an element differed by 0.01 e in the median, and by about 0.3 e at most, in perchlorates, where our DFT code's match a calculation with all the electrons."}, "notes": ["Sites are numbered by element in the order of the structure's list, and are given only where an element's atoms differ by 0.05 e or more.", "A Bader charge is not an oxidation state: in a salt it's usually smaller, and in an alloy it also counts how the atoms share the space.", "Our own script averages the atoms' charges, and gives any maximum of the density on a bond between two like atoms of a non-metal or metalloid to those atoms.", "Electrons between the atoms, as in an electride, count as an atom's unless the density has a maximum there.", "The values leave out spin–orbit coupling."], "structure": {"cell": {"a": 6.286, "c": 12.69}, "sites": [["Bi", "2a", 0, 0, 0], ["Sn", "4c", 0, 0.5, 0], ["Sn", "4e", 0, 0, 0.2488], ["Te", "2b", 0, 0, 0.5], ["Te", "4d", 0, 0.5, 0.25]], "relaxed_in": "r²SCAN+rVV10", "starting_structure": "a calculated one from the Alexandria database"}, "values": {"mean_charges_e": {"Bi": -0.28, "Sn": 0.56, "Te": -0.66}, "charges_of_unlike_sites_e": {"Sn1": 0.52, "Sn2": 0.6}, "mean_basin_volumes_Å3": {"Bi": 35.0, "Sn": 26.3, "Te": 36.8}}, "ground_state": {"method": "r²SCAN+rVV10", "program": "our DFT code", "energy_above_hull_meV_per_atom": 40, "magnetic_order": "none"}, "notes_on_the_results": {"notes": ["The remaining notes are on the crystal's structure and ground state.", "The crystal's relaxation began in space group Pmmn with 16 atoms in the primitive cell, and ended within 0.03 Å of the higher symmetry of space group I4/mmm."]}, "run_times": {"this_property": ["Our DFT code, r²SCAN+rVV10 single point with Bader charges (8 atoms, 392 k-points): 51 s on 4 vCPUs (Intel Xeon)."]}}